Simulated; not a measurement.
{"reaction": "CoCl → Co + Cl", "what": "Loss of Cl from cobalt monochloride as a radical, in the gas", "about": "Each species is calculated as one uncharged molecule in vacuum, in its lowest form found, whatever its form in a real solid, liquid or vapour. Molecules are chosen to fill series, and some have never been made.", "series": ["Loss of Cl from MCl as a radical, in the gas", "Loss of X from CoX as a radical, in the gas", "Loss of Cl from CoClₙ as a radical, in the gas"], "method": {"program": "The DFT code, in Gaussian basis sets, with all electrons and scalar relativity (X2C).", "structures": "Shapes, conformers and spins were searched with the learned potential OrbMol-v2. The lowest few of each spin were then relaxed in PBE0-D3(BJ), which also gave the harmonic vibrations. That used x2c-TZVPPall on C and H, and the energies' basis on other atoms.", "energies": "Single points on those structures, each with a search for lower electronic states, in x2c-TZVPPall (quadruple zeta from K on) with added diffuse functions, and with no counterpoise correction. Open shells are unrestricted, and so is a singlet where that lowers it. Each species has the spin that is lowest in ωB97M-V, which is the main method. ωB97M(2) is a double hybrid. Its second-order term can fail badly for a partly filled d shell, above all in the first row.", "CCSD(T)": "On restricted Hartree–Fock orbitals, in x2c-TZVPPall, plus MP2's change on going to x2c-QZVPPall with added diffuse functions. Hf to Hg instead have cc-pwCVTZ-PP and cc-pwCVQZ-PP, with core potentials. The valence is correlated, with any shells just under it, and the rest is frozen. It isn't extrapolated to a complete basis.", "thermal_terms": "An ideal gas at 1 bar, of rigid rotors with PBE0-D3(BJ)'s unscaled harmonic vibrations. The entropy of modes under about 100 cm⁻¹ is damped by Grimme's formula. Only one conformer counts, so entropies and free energies of floppy molecules are rough. All the methods share these terms, and the spin–orbit shift.", "charges_and_bond_orders": "Intrinsic charges and spin populations come from the DFT code's own form of intrinsic atomic orbitals, and bond orders are Wiberg–Mayer indices in similar orbitals.", "spin_orbit_coupling": "Only degenerate radicals' first-order lowering is counted, from their PBE0 orbitals, or for a free atom from the DFT code's built-in PBE atom."}, "check_against_measurements": "On 30 measured transition metals' bond enthalpies (nearly all to F, Cl or methyl, and none of them to Zr or Hf), ωB97M-V is off by a mean of 18 kJ/mol (4.8%), and passes the marks that were set beforehand. Its changes between like molecules are 23% off, and 47 of the 49 clear ones have the right sign. The other methods' mean errors are PBE0-D3(BJ) 3.7%, r²SCAN-D4 6.2%, ωB97M(2) 5.3%, CCSD(T) 3.8% on 25. CCSD(T)'s leaves out 1 case with a free Cu atom or opposed spins, withheld by a rule made after this check showed that such values can be far off.", "check_of_the_search": "Of 139 random reactions that were searched again, with 2.5 times the effort and other random starts, 0 of 263 species and 2 of 32 saddles came out over 4 kJ/mol lower. The largest fall in a barrier was 41 kJ/mol (13%). The reaction enthalpies moved by a mean of 0.1 kJ/mol (0.04%). That leaves out 1 whose repeat hadn't ended.", "doubts": ["Some of these results are doubtful; see the notes after them."], "products_less_reactants": {"enthalpy_at_298_K_kJ_per_mol": {"ωB97M-V": 349.8, "PBE0-D3(BJ)": 353.1, "r²SCAN-D4": 381.0, "ωB97M(2)": 361.0, "CCSD(T)": 317.6}, "agreement": "The 5 values agree on its sign. They span 63 kJ/mol, or 18% of ωB97M-V's.", "its_parts_kJ_per_mol": {"ωB97M-V electronic energy": 353.9, "spin–orbit shift": -4.5, "PBE0-D3(BJ) zero-point energy": -2.5, "heating to 298 K": 2.9}, "PBE0-D3(BJ)_entropy_at_298_K_J_per_mol_K": 101, "ωB97M-V_Gibbs_energy_at_1_bar_kJ_per_mol": {"298 K": 320, "500 K": 299, "700 K": 278}, "D3(BJ)_dispersion's_part_of_PBE0's_value_kJ_per_mol": 2.7}, "the_broken_bond_in_PBE0-D3(BJ)": {"ligand": "Cl", "distances_Å": {"Co–Cl": 2.074}, "bond_order": 0.76, "relaxed_force_constant_N_per_m": 228, "ligand's_intrinsic_charge_e": -0.57, "ligand's_Bader_charge_e": -0.59, "electronic_energy_to_part_the_unrelaxed_fragments_kJ_per_mol": 355, "their_relaxation_afterwards_kJ_per_mol": {"the rest": 0, "the ligand": 0}}, "ceilings_on_the_rate": {"method": "A rough ceiling, as no path was searched: the equilibrium constant, times the rate at which the two products would rejoin if every collision of hard spheres 5 Å across did so, and at most kT/h. A barrier to rejoining, a change of spin or the need to line up makes the real rate lower, perhaps by powers of ten. It's the forward rate alone, in the high-pressure limit, so a small molecule at a reactor's pressure can be far slower, and a surface far faster. The rates aren't checked against measurements, and an error of 10 kJ/mol changes one 8-fold at 300 °C. The methods share their entropies, whose error can be tenfold too, and isn't in the spread.", "200 °C": {"log10_of_the_rate_per_s": {"ωB97M-V": -23.4, "PBE0-D3(BJ)": -23.7, "r²SCAN-D4": -26.8, "ωB97M(2)": -24.6, "CCSD(T)": -19.8}, "spread_across_methods_in_powers_of_ten": 7.0, "in_ωB97M-V": {"set_by": "the products' parting", "ΔH_kJ_per_mol": 351, "log10_of_the_prefactor_of_exp(−ΔH/RT)_per_s": 15.4}}, "300 °C": {"log10_of_the_rate_per_s": {"ωB97M-V": -16.7, "PBE0-D3(BJ)": -17.0, "r²SCAN-D4": -19.5, "ωB97M(2)": -17.7, "CCSD(T)": -13.7}, "spread_across_methods_in_powers_of_ten": 5.8, "in_ωB97M-V": {"set_by": "the products' parting", "ΔH_kJ_per_mol": 352, "log10_of_the_prefactor_of_exp(−ΔH/RT)_per_s": 15.4}}, "400 °C": {"log10_of_the_rate_per_s": {"ωB97M-V": -11.9, "PBE0-D3(BJ)": -12.2, "r²SCAN-D4": -14.4, "ωB97M(2)": -12.8, "CCSD(T)": -9.4}, "spread_across_methods_in_powers_of_ten": 4.9, "in_ωB97M-V": {"set_by": "the products' parting", "ΔH_kJ_per_mol": 352, "log10_of_the_prefactor_of_exp(−ΔH/RT)_per_s": 15.4}}}, "species": [{"species": "CoCl", "name": "cobalt monochloride", "formula": "ClCo", "spin": "triplet", "⟨S²⟩_in_ωB97M-V": 2.087, "spins_tried": ["singlet", "triplet", "quintet"], "electronic_energies_of_other_low_spins_over_this_one_kJ_per_mol": {"quintet": {"ωB97M-V": 61.6, "PBE0-D3(BJ)": 35.1, "r²SCAN-D4": 47.2, "ωB97M(2)": 61.0}, "broken-symmetry singlet (a mixture of spins, with ⟨S²⟩ = 1.00 in ωB97M-V)": {"ωB97M-V": 78.0, "PBE0-D3(BJ)": 75.9, "r²SCAN-D4": 90.9, "ωB97M(2)": 71.0}}, "starts_relaxed": {"by the learned potential": 26, "by DFT, until clearly higher": 3}, "in_PBE0-D3(BJ)": {"bonds_to_the_centre": [{"ligand": "Cl", "count": 1, "distances_Å": {"Co–Cl": 2.074}, "bond_order": 0.76, "relaxed_force_constant_N_per_m": 228, "ligand's_intrinsic_charge_e": -0.57}], "centre's_charge_e": {"intrinsic": 0.57, "Bader": 0.59}, "centre's_intrinsic_spin_population": 1.94, "dipole_moment_D": 4.77, "highest_filled_level_eV": -6.14, "orbital_gap_eV": 3.06, "zero_point_energy_kJ_per_mol": 2.5, "entropy_at_298_K_J_per_mol_K": 243, "strongest_harmonic_infrared_bands_[cm⁻¹,km/mol]": [[418, 27]], "atoms_Å": "Co 0.000 0.000 0.000; Cl 0.213 0.834 1.887"}}, {"species": "Co", "name": "cobalt atom", "formula": "Co", "spin": "quartet", "⟨S²⟩_in_ωB97M-V": 3.755, "spins_tried": ["doublet", "quartet"], "electronic_energies_of_other_low_spins_over_this_one_kJ_per_mol": {"broken-symmetry doublet (a mixture of spins, with ⟨S²⟩ = 1.76 in ωB97M-V)": {"ωB97M-V": 61.5, "PBE0-D3(BJ)": 53.2, "r²SCAN-D4": 45.7, "ωB97M(2)": 50.2}}, "in_PBE0-D3(BJ)": {"centre's_intrinsic_spin_population": 3.0, "dipole_moment_D": 0.0, "highest_filled_level_eV": -5.8, "orbital_gap_eV": 3.13, "zero_point_energy_kJ_per_mol": 0.0, "entropy_at_298_K_J_per_mol_K": 180, "atoms_Å": "Co 0.000 0.000 0.000"}}, {"species": "Cl", "name": "chlorine atom", "formula": "Cl", "smiles": "[Cl]", "spin": "doublet", "⟨S²⟩_in_ωB97M-V": 0.752}], "notes_on_the_results": {"doubts": ["ωB97M-V's reaction energy is 32 kJ/mol above CCSD(T)'s 322 (both electronic), so the main value is unsure.", "CCSD(T) is unsure for CoCl, whose T1 diagnostic is 0.065."]}, "run_times": ["search over shapes, conformers and spins, with the learned potential OrbMol-v2 (2 atoms): 11 s on 4 vCPUs (AMD EPYC).", "PBE0-D3(BJ) relaxations and vibrations, in the DFT code, 3 runs (1 to 2 atoms): 5 to 163 s each on 4 vCPUs (AMD EPYC, Intel Xeon).", "single points in four functionals, with PBE0's charges and bond orders, in the DFT code, 6 runs (1 to 2 atoms): 7 to 87 s each on 4 vCPUs (AMD EPYC, Intel Xeon).", "CCSD(T) in a triple-zeta basis, and MP2 in a quadruple-zeta one, in the DFT code, 3 runs (1 to 2 atoms): 4 to 46 s each on 4 vCPUs (AMD EPYC).", "PBE0-D3(BJ) single points of the two unrelaxed fragments, in the DFT code (1 atoms): 5 s on 4 vCPUs (AMD EPYC)."]}